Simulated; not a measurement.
{"formula": "ScNiB4", "space_group": "Pbam", "property": "surface energy and work function", "of": {"face": "(2 1 1)", "termination": "ScNiB4, with ScNiB4 at 0.75 Å beneath it as cut"}, "method": {"name": "r²SCAN on a slab", "program": "dft", "known_error": "In our r²SCAN tests, work functions were 0.2 eV too low on average and up to 0.7 (37 faces of 16 crystals), and five elements' mean surface energies within 21% of measurement; compounds' are untested."}, "notes": ["The slab has no spin, so any moment that Ni would take up at the face is left out.", "The surface stress is rough: in our test on one face of a metal, it went from 0.8 to 1.9 N/m with the mesh and the thickness.", "The cut breaks 28.3 Sc–B (2.47 to 2.64 Å), 20.2 Ni–B (2.15 to 2.23 Å), 10.1 Sc–Ni (2.93 to 3.01 Å), 9.1 Sc–Sc (3.24 to 3.67 Å), 8.1 B–B (1.71 to 1.79 Å) and 1.0 Ni–Ni (2.52 Å) bonds per nm², for the two new faces together.", "The slab is bare and stoichiometric. A learned potential (PET-OMat) chose its cut and starting positions, from which r²SCAN relaxed it. A reconstruction may have been missed, and no other thickness was tried."], "values": {"surface_energy_J_per_m2": 2.0, "work_function_eV": 4.44, "tensile_surface_stress_averaged_over_directions_N_per_m": 2.8, "outer_atoms_move_out_from_slab_middle_A": {"Sc": -0.08, "B": {"least": -0.16, "greatest": 0.01}, "Ni": -0.16}}, "structure": {"cell": {"a": 5.776, "b": 11.199, "c": 3.236}, "sites": [["Sc", "4g", 0.1269, 0.1504, 0], ["Ni", "4g", 0.1346, 0.4116, 0], ["B", "4h", 0.0211, 0.6937, 0.5], ["B", "4h", 0.1159, 0.5488, 0.5], ["B", "4h", 0.1343, 0.9675, 0.5], ["B", "4h", 0.2111, 0.8135, 0.5]], "relaxed_in": "r²SCAN", "starting_structure": "a calculated one from the Materials Project", "slab": {"atoms": 120, "thickness_A": 10.6, "surface_cell": {"a": 8.67, "b": 11.66, "gamma": 78.0}}}, "ground_state": {"method": "r²SCAN", "program": "dft", "energy_above_hull_meV_per_atom": 0, "magnetic_order": "none"}, "run_times": {"this_property": ["The learned potential PET-OMat, first guess at the structure, which DFT may not use (24 atoms): 11 s on 4 vCPUs (AMD EPYC).", "The learned potential PET-OMat, screening and relaxations of candidate slabs, 4 runs: from 54 s (at most 112 atoms, 1 face) to 4.8 min (at most 112 atoms, 11 faces) on 16 vCPUs (AMD EPYC), summing to 10 min.", "r²SCAN relaxation in a fixed cell, 4 runs (cell with vacuum): from 25 s (24 atoms, 84 k-points, 6 steps) to 2.6 min (120 atoms, 20 k-points, 6 steps) on 16 vCPUs (AMD EPYC), summing to 4.9 min.", "r²SCAN single point, 7 runs: from 19 s (24 atoms, 1,020 k-points) to 2.5 min (120 atoms, 35 k-points, cell with vacuum) on 16 vCPUs (AMD EPYC), summing to 5.8 min.", "Together these used 5.6 vCPU-hours.", "These runs were for 4 cuts of its faces together."]}}